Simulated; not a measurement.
{"formula": "Cu3TaS4", "space_group": "P-43m", "property": "point defect", "of": {"defect": "S vacancy"}, "method": {"name": "DD-RSH-CAM supercell at one k-point, with the atoms held where r²SCAN left them after a search in PBEsol, and corrected for its size", "program": "VASP 6.6.1, with our DFT code for the band gap and the permittivities, and pydefect 0.10.1 for the correction", "known_error": "Seven anion vacancies' levels were 0.2 eV from measured ones on average."}, "notes": ["Charges from +2 to −2 were calculated, in a supercell of 48 atoms whose images lie 9.5 Å apart. There, at one mean-value k-point, away from Γ, VASP relaxed eleven defect structures with PBEsol, and then, with r²SCAN, the best at each charge that the defect held. A relaxation stops, often at its first step in the second functional, once it is predicted to gain under 4 meV more in the first or 8 meV in the second, and that gain is counted. One that runs out of steps may have up to 50 meV left. The size correction (after Kumagai and Oba) uses a static permittivity of 6.1.", "The remaining notes are on the crystal's structure and ground state.", "r²SCAN puts Cu's and Ag's filled d levels too high, so such a compound's gap is typically 0.6 to 1.1 eV too narrow, and can close."], "caution": "Some of these results are doubtful; see the notes after them.", "structure": {"cell": {"a": 5.493}, "sites": [["Cu", "3c", 0, 0.5, 0.5], ["Ta", "1b", 0.5, 0.5, 0.5], ["S", "4e", 0.2576, 0.2576, 0.2576]], "relaxed_in": "r²SCAN", "starting_structure": "a calculated one from the Materials Project"}, "values": {"host_band_gap_eV": 3.6, "stable_charges": [1, 0, -1], "transition_levels": [{"charges": "+1/0", "above_valence_band_eV": 1.16, "below_conduction_band_eV": 2.44}, {"charges": "0/-1", "above_valence_band_eV": 3.2, "below_conduction_band_eV": 0.4}]}, "ground_state": {"method": "r²SCAN", "program": "our DFT code", "energy_above_hull_meV_per_atom": 0, "magnetic_order": "none"}, "notes_on_the_results": {"notes": ["VASP then ran DD-RSH-CAM on five of the defect's structures and on the perfect cell, with the atoms held. Those are the states that were stable in r²SCAN or might become so, and the hybrid hasn't tested any other charge. The valence-band top is the perfect cell's highest level, moved by r²SCAN's step from its k-point to the true top, and the gap of 3.6 eV is DD-RSH-CAM's by our DFT code. These values leave out spin–orbit coupling, which narrows the ground state's gap by 0.05 eV. DD-RSH-CAM's share of exact exchange falls from 100% at short range to 17% at long range, which is the inverse of the crystal's electronic permittivity, and is half way between at 0.4 Å. Where a band edge is made of d levels whose shell isn't full, DD-RSH-CAM's gap can be far too wide: by 1 to 3 eV in the monoxides from MnO to NiO (Liu et al., 2020, J. Phys.: Condens. Matter 32, 015502). In our tests it is 0.7 eV too wide in TiO₂, whose shell is empty, and in LiCoO₂, whose cobalt has no moment, it is 6.5 eV where HSE06 gives 4.2. In our tests DD-RSH-CAM gives Cu₂O its measured gap, but makes those of CuCl, CuBr and CuI 0.5 to 0.8 eV too wide.", "As the Fermi level rises through the gap, the defect's charge goes from +1 to 0, then −1. (+1/0) lies 1.16 eV above the valence-band top and 2.44 eV below the conduction-band bottom. (0/−1) lies 3.20 eV above the valence-band top and 0.40 eV below the conduction-band bottom.", "Counting from the valence-band top, the study from r²SCAN's energies, in HSE06's gap of 2.9 eV, has (+1/0) at 1.08 eV; (0/−1) at 2.39 eV. That puts (+1/0) 1.84 eV and (0/−1) 0.53 eV below HSE06's conduction-band bottom.", "At a charge of +1, with one unpaired electron and 81% of the atoms' spin on one Ta, its nearest Ta (at first 2.31 Å away) moves about 0.05 Å outwards, and its 3 nearest Cu (at first 2.36 Å away) move about 0.4 Å outwards. At a charge of 0, its nearest Ta (at first 2.31 Å away) moves about 0.1 Å outwards, and its 3 nearest Cu (at first 2.36 Å away) move by up to 0.2 Å inwards. At a charge of −1, with one unpaired electron and 59% of the atoms' spin on one Ta, its nearest Ta (at first 2.31 Å away) moves about 0.05 Å outwards, and its 3 nearest Cu (at first 2.36 Å away) move by up to 0.4 Å inwards.", "At a charge of −2, DD-RSH-CAM leaves a force of 1.2 eV/Å, net of any in the perfect cell, on an atom of a localised state that misses being stable by 0.48 eV, so that state might gain up to some tenths of an eV by relaxing."]}, "run_times": {"this_property": ["Our DFT code, r²SCAN DFPT permittivity and Born charges with their ground state (8 atoms, 5×5×5 k-mesh, further k-points of its own for the field's response): 19 s on 4 vCPUs (AMD EPYC).", "Our DFT code, RPA@r²SCAN dielectric matrix at one q-point with its ground state (8 atoms, 4 k-points, 692 empty bands, 150 eV screening cutoff): 10 s on 16 vCPUs (Intel Xeon).", "Our DFT code, DD-RSH-CAM single point (8 atoms, 54 k-points): 10 s on 16 vCPUs (AMD EPYC 9R45).", "Our DFT code, DD-RSH-CAM's screened stand-in single point with band energies (8 atoms, 54 k-points, bands at 4 k-points): 57 s on 16 vCPUs (Intel Xeon).", "Our DFT code, r²SCAN single point (8 atoms, 54 k-points): 5 s on 4 vCPUs (AMD EPYC 9R45).", "Our DFT code, HSE06 single point with band energies (8 atoms, 54 k-points, bands at 4 k-points): 18 s on 16 vCPUs (AMD EPYC).", "Our DFT code, r²SCAN single point with band energies (8 atoms, 108 k-points, bands at 4 k-points): 3 s on 4 vCPUs (AMD EPYC).", "Our DFT code, r²SCAN DFPT Γ-point phonons, permittivity and Born charges with their ground state (8 atoms, 5×5×5 k-mesh, further k-points of its own for the field's response): 19 s on 16 vCPUs (AMD EPYC).", "pydefect, finite-size charge corrections, 17 runs: 2 to 4 s each on 4 vCPUs, summing to 37 s.", "Its runs, timed or not, include those on the perfect crystal, and the semilocal search for the defect's structures."]}}